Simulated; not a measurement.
{"formula": "Tm2Mo3Si4", "space_group": "P2_1/c", "property": "surface energy and work function", "of": {"face": "(0 0 1)", "termination": "half a plane of Mo, with Tm at 0.39 Å beneath it as cut"}, "method": {"name": "r²SCAN on a slab", "program": "our DFT code", "known_error": "In our r²SCAN tests, work functions were 0.2 eV too low on average and up to 0.7 (37 faces of 16 crystals), and five elements' mean surface energies within 21% of measurement; compounds' are untested."}, "notes": ["The surface stress is rough: in our test on one face of a metal, it went from 0.8 to 1.9 N/m with the mesh and the thickness.", "The cut leaves half of one plane on each side, and a face that ends in a whole plane can have very different values.", "The slab is bare and stoichiometric. A learned potential (PET-OMat) chose its cut and starting positions, from which r²SCAN relaxed it. A reconstruction may have been missed, and no other thickness was tried.", "The remaining notes are on the crystal's structure and ground state.", "A real form can lie above another if it is made at high pressure or temperature. DFT can also misrank two forms, as r²SCAN puts rutile above anatase, and hcp Co above bcc.", "Tm is calculated as trivalent, with its 4f electrons held in the core, so their moment and levels are left out. Its PAW file is pslibrary's, regenerated with an added f projector that was set by agreement with VASP."], "caution": "The crystal's structure or ground state is in some doubt; see the notes after the results.", "values": {"surface_energy_J_per_m2": 2.28, "work_function_eV": 3.58, "tensile_surface_stress_averaged_over_directions_N_per_m": 2.2, "outer_atoms_move_out_from_slab_middle_A": {"Mo": -0.3}}, "structure": {"cell": {"a": 6.798, "b": 6.86, "c": 6.673, "beta": 108.84}, "sites": [["Tm", "4e", 0.3084, 0.1706, 0.4378], ["Mo", "2a", 0, 0, 0], ["Mo", "4e", 0.2518, 0.6631, 0.2515], ["Si", "4e", 0.0038, 0.6311, 0.872], ["Si", "4e", 0.4113, 0.5435, 0.6334]], "relaxed_in": "r²SCAN", "starting_structure": "a calculated one from the Materials Project", "slab": {"atoms": 72, "thickness_A": 12.6, "surface_cell": {"a": 6.86, "b": 13.6, "gamma": 90.0}}}, "ground_state": {"method": "r²SCAN", "program": "our DFT code", "energy_above_hull_meV_per_atom": 7, "magnetic_order_without_4f_moments": "none"}, "notes_on_the_results": {"notes": ["The cut breaks 15.0 Mo–Si (2.56 to 2.67 Å), 12.9 Tm–Mo (3.20 to 3.25 Å), 12.9 Tm–Si (2.82 to 3.01 Å), 6.4 Tm–Tm (3.40 to 3.51 Å), 4.3 Mo–Mo (2.96 to 3.04 Å) and 4.3 Si–Si (2.49 to 2.52 Å) bonds per nm², for the two new faces together.", "Another cut of this face gives 2.3 J/m², as the mean of its two sides.", "The remaining notes are on the crystal's structure and ground state.", "The crystal lies 7 meV per atom above another structure of this formula, one built by analogy with a form of Lu₂Mo₃Si₄, in space group Pnma."]}, "run_times": {"this_property": ["The learned potential PET-OMat, first guess at the structure, which DFT may not use (18 atoms): 8 s on 4 vCPUs (AMD EPYC).", "The learned potential PET-OMat, screening and relaxations of candidate slabs, 3 runs (at most 112 atoms): from 85 s (1 face) to 4.3 min (15 faces) on 16 vCPUs (AMD EPYC), summing to 7.2 min.", "Our DFT code, r²SCAN relaxation in a fixed cell, 4 runs (cell with vacuum): from 39 s (36 atoms, 36 k-points, 6 steps) to 2.5 min (72 atoms, 18 k-points, 6 steps) on 16 vCPUs, summing to 5.9 min.", "Our DFT code, r²SCAN single point, 8 runs: from 16 s (18 atoms, 720 k-points) to 4.8 min (72 atoms, 32 k-points, cell with vacuum) on 16 vCPUs, summing to 14 min.", "Together these used 7.2 vCPU-hours.", "These runs were for 4 cuts of its faces together."]}}